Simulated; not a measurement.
{"step": "CN* → C* + N*", "face": "Ru(0001)", "about": "Part of a network of reactions for the thermal atomic layer deposition of Ru on itself. The slab was cut from the crystal at rev-vdW-DF2's lattice (a = 2.711, c = 4.276 Å), and is 6.4 Å thick, with its lowest 50% of atoms held. In rev-vdW-DF2's tests of this slab with Cl, CO and an adatom, a finer k-mesh than the energies' moved an energy of adsorption by up to 0.01 eV (0.5%), a wider cell (where the site was the same) by 0.01 eV (0.6%), and more held layers by 0.07 eV (3.3%), where the percentages are of those energies' mean size.", "method": "Plane-wave PAW DFT in our DFT code. rev-vdW-DF2 made the structures and vibrations, from starts that learned potentials proposed, and r²SCAN+rVV10, optB88-vdW and RPBE are single points on those structures. optB88-vdW is close kin to rev-vdW-DF2, so their agreement shows little, and RPBE has no dispersion, so it binds large fragments too weakly. A star marks what is adsorbed. Each fragment is alone in its cell on a clean face, where a film that grows is crowded and rough. Energies are electronic, with no zero-point energy unless they say so. The slab is Ru64, with its lowest 32 atoms held, in a cell of 1.02 nm² by 22.5 Å, with a dipole correction. Its k-mesh is 2×2 shifted for structures and 3×3 shifted for energies, which are extrapolated from a Gaussian smearing of 0.2 eV. Each energy had a search for lower electronic states. rev-vdW-DF2's also tested for a magnet, and the other methods have spin only where it found one. Wavenumbers are with the slab held still, so by the reduced mass the stretch of a bond to one of its atoms is too low, by up to about half where that atom is much the lighter. Reactants and products are each at their lowest found, and apart, from runs that aren't among those timed here. Atoms count as bonded within 1.22 times the sum of their covalent radii plus 0.1 Å, and hollows of different stacking aren't told apart.", "search": "The learned potential PET-MAD began 18 scans and 40 guesses with the bonds half made, and refined the lowest, which it also tried at 24 other places. DFT tried 2 of the lowest paths, and a lower one may exist. Moves between sites and conformers are taken to be faster than the step. One calculator jumped between all these structures, which is the likely cause of any warning on its trajectory's energy.", "known_errors": ["Against 15 barriers of small molecules on Ru, Rh, Ir and NiAl, derived from measurements (three are those of functionals that match molecular beams, one of them RPBE), the mean absolute error was 0.41 eV (46% of the mean size) in rev-vdW-DF2, 0.50 (55%) in r²SCAN+rVV10, 0.35 (39%) in optB88-vdW and 0.16 (18%) in RPBE. On average rev-vdW-DF2 put the 7 from the gas 0.56 eV (77%) too low, the 5 splittings on the surface 0.29 eV (31%) too low and the 3 recombinations 0.28 eV (22%) too high. In rev-vdW-DF2, 29 differences between them of over 0.2 eV (0.87 on average) were 58% off, and 86% had the right sign. So rev-vdW-DF2 missed our pass mark (0.2 eV and 25%, with differences under 50% off and 85% right in sign). RPBE met it. Trends between faces are barely tested. No measured case had a halogen, a precursor or a large ligand, or was on Mo or a silicide.", "A random 162 steps were searched again on PET-MAD alone, about three times as hard and from another seed. In rev-vdW-DF2 its top was over 0.1 eV lower (about 14% of a typical barrier) in 24, and that much higher in 11. Only 10 of the lower ones were converged saddles that lead to the products, and those were at most 0.5 eV lower.", "As a test of the program alone, VASP made r²SCAN+rVV10 single points on the same structures for 1099 steps of smaller fragments without spin. Its barriers differed from our DFT code's by a mean 0.004 eV (0.6% of their mean size), and by at most 0.03."], "outcome": "The top is a saddle that was converged on DFT's forces, with a negative curvature along its mode. DFT relaxations from its two sides gave the structures before and after it. Those could stop at 0.05 eV/Å, so either may be a shelf and no true minimum.", "top_above_the_reactants_eV": {"rev-vdW-DF2": 1.36, "r²SCAN+rVV10": 1.47, "optB88-vdW": 1.42, "RPBE": 1.45, "range": "0.11 eV, 8% of their mean size (0.11 eV without RPBE)"}, "reaction_energy_eV": {"rev-vdW-DF2": -0.95, "r²SCAN+rVV10": -1.06, "optB88-vdW": -0.9, "RPBE": -0.79, "range": "0.27 eV, 29% of their mean size (0.16 eV without RPBE)", "signs": "agree"}, "rates": {"about": "By transition-state theory, at kT/h over the highest in free energy of the top and the two sides, with no tunnelling, diffusion or count of equivalent paths. Where two fragments meet, a constant is per site, and is to be multiplied by both coverages. The adsorbate's atoms vibrate harmonically on a rigid slab, with imaginary modes and those under 50 cm⁻¹ raised to that, which understates the entropy of what is loosely bound.", "°C": [200, 300, 400], "forward": {"rev-vdW-DF2_zero_point_change_to_the_top_eV": -0.06, "rev-vdW-DF2_prefactor_over_the_top_at_300_°C_per_s": "3.6e+12", "log10_rate_constant_per_s": {"rev-vdW-DF2": [-1.4, 1.1, 2.8], "r²SCAN+rVV10": [-2.4, 0.2, 2.1], "optB88-vdW": [-2.0, 0.6, 2.4], "RPBE": [-2.3, 0.3, 2.2], "range": [1.0, 0.9, 0.7], "range_without_RPBE": [1.0, 0.9, 0.7]}}, "backward": {"rev-vdW-DF2_zero_point_change_to_the_top_eV": -0.06, "rev-vdW-DF2_prefactor_over_the_top_at_300_°C_per_s": "1.9e+13", "log10_rate_constant_per_s": {"rev-vdW-DF2": [-10.8, -6.6, -3.6], "r²SCAN+rVV10": [-13.0, -8.4, -5.1], "optB88-vdW": [-10.9, -6.6, -3.6], "RPBE": [-10.0, -5.8, -2.9], "range": [3.0, 2.6, 2.2], "range_without_RPBE": [2.2, 1.8, 1.5]}}}, "in_rev-vdW-DF2": {"apart": {"CN*": "C to 3 Ru; N to 2 Ru", "C*": "C to 3 Ru", "N*": "N to 3 Ru"}, "along_the_path": {"before": {"eV_against_the_top_on_the_structures_mesh": -1.38, "parting_C1–N2_Å": 1.25, "bonded": "C to 3 Ru; N to 2 Ru"}, "top": {"eV_against_the_top_on_the_structures_mesh": 0.0, "parting_C1–N2_Å": 1.9, "bonded": "C to 3 Ru; N to 3 Ru"}, "after": {"eV_against_the_top_on_the_structures_mesh": -0.11, "parting_C1–N2_Å": 2.22, "bonded": "C to 3 Ru; N to 3 Ru"}}, "at_the_top": {"bonds_to_the_slab_Å": {"C1–Ru(s)": [1.89, 1.98, 1.98], "N2–Ru(s)": [1.89, 2.1, 2.11]}, "bader_charge_e": -1.17, "bader_charges_e": {"C1": -0.45, "N2": -0.72}, "work_function_eV": {"clean": 5.3, "with_it": 5.49}, "d_band_centre_of_the_bonded_atoms_when_clean_eV": -1.46, "largest_move_of_a_slab_atom_Å": 0.17, "wavenumbers_cm-1": "304i 220 349 432 511 543", "structure_Å": "C1 0.00 0.00 1.13; N2 -0.01 -1.88 1.36; Ru(s) -1.44 -0.93 0.15; Ru(s) 1.44 -0.94 0.15; Ru(s) -0.01 1.57 0.07; Ru(s) -0.01 -3.27 0.09"}}, "run_times": ["a search for a fragment's poses with the learned potential PET-MAD (66 atoms): 95 s on 16 vCPUs (AMD EPYC).", "a search for a step's saddles with the learned potential PET-MAD (66 atoms): 438 s on 16 vCPUs (AMD EPYC).", "rev-vdW-DF2 search for a saddle and its ends in our DFT code, with the learned potential PET-MAD choosing the steps (66 atoms): 418 s on 16 vCPUs (AMD EPYC).", "rev-vdW-DF2 relaxation of a slab in our DFT code (64 atoms): 29 s on 16 vCPUs (AMD EPYC).", "rev-vdW-DF2 single point on a slab in our DFT code, with a search for lower electronic states, 3 runs (64 to 66 atoms): 16 to 310 s each on 16 vCPUs (AMD EPYC).", "r²SCAN+rVV10 single point on a slab in our DFT code, with a search for lower electronic states, 2 runs (64 to 66 atoms): 106 to 130 s each on 16 vCPUs (AMD EPYC).", "optB88-vdW single point on a slab in our DFT code, with a search for lower electronic states, 2 runs (64 to 66 atoms): 32 to 43 s each on 16 vCPUs (AMD EPYC).", "RPBE single point on a slab in our DFT code, with a search for lower electronic states, 2 runs (64 to 66 atoms): 24 to 32 s each on 16 vCPUs (AMD EPYC).", "rev-vdW-DF2 force constants of an adsorbate by finite differences in our DFT code (66 atoms): 113 s on 16 vCPUs (AMD EPYC)."]}